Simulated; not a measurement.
{"formula": "FeGeSbO6", "space_group": "P4_2nm", "property": "orbital make-up of the electronic states", "method": {"name": "r²SCAN+U (U = 2.5 eV on Fe), with Löwdin's projections of the states", "program": "our DFT code", "known_error": "In our tests on eleven compounds of Cr to Ni, VASP's U, which acts on other orbitals than our DFT code's, gave the d states 1 to 9 points more of the valence edge, in one made the lowest empty state another band's, and moved the d states' centre up by up to 0.4 eV and the anion's p down by up to 0.6 in the five where those were compared, while another choice of orbitals often changes a share by 10 to 60% of itself."}, "notes": ["Our DFT code projects the states on free atoms' orbitals, made orthogonal by Löwdin's method, and our own script averages over energy, so counts and shares are approximate.", "A shell's centre is the mean energy of the middle 80% of its filled states, over all its element's atoms, and its marks are the means around their 10% and 90% points. Its count includes its share of the bonds, so a formally empty shell has one too.", "What a shell has below the lowest energy that is counted, as in the 2s bands of N, O and F, is left out, so its count can be short.", "Energies are from the valence-band top, and states are counted down to −12 eV, or −17 for Ge 4s and Sb 5s. A shell may have gaps between its marks, so its centre is a mean and needn't be a level. Weight in a distant band can pull a mark far out, and the centre too.", "The U lowers the filled states of the shell that it acts on and raises the empty ones, so these figures depend on its size.", "The shares of the highest filled and the lowest empty state are means over any states that are degenerate with them. Those within 0.3 eV can differ, since a flatter band nearby can outweigh that state.", "The rest of the states lies in shells that aren't named, such as most elements' outer s, or in no orbital, as between the atoms. Most metals' empty p shells aren't projected on, so their neighbours' counts and shares take in part of that weight.", "These states are calculated without spin–orbit coupling, which would split Sb 5p.", "The remaining notes are on the crystal's structure and ground state.", "In our tests on oxides, the gap in r²SCAN with a U missed measured ones by 0.5 eV on average, and was about as often too wide as too narrow.", "r²SCAN+U can choose the wrong magnetic order, or give one to a crystal that really has none."], "values": {"filled_shells": {"Fe 3d": {"electrons_per_atom": 5.6, "centre_eV": -5.77, "lower_mark_eV": -7.3, "upper_mark_eV": -1.9}, "Ge 4s": {"electrons_per_atom": 0.6, "centre_eV": -8.19, "lower_mark_eV": -9.7, "upper_mark_eV": -5.5}, "Ge 4p": {"electrons_per_atom": 0.9, "centre_eV": -5.09, "lower_mark_eV": -7.3, "upper_mark_eV": -3.0}, "Sb 5s": {"electrons_per_atom": 0.7, "centre_eV": -8.61, "lower_mark_eV": -9.8, "upper_mark_eV": -5.7}, "Sb 5p": {"electrons_per_atom": 1.1, "centre_eV": -5.16, "lower_mark_eV": -7.4, "upper_mark_eV": -2.9}, "O 2p": {"electrons_per_atom": 5.1, "centre_eV": -3.0, "lower_mark_eV": -6.8, "upper_mark_eV": -0.8}}, "shares_within_0.3_eV_of_the_valence_band_top_percent": {"O 2p": 93, "Fe 3d": 5, "the rest": 1}, "shares_within_0.3_eV_of_the_conduction_band_bottom_percent": {"Fe 3d": 89, "O 2p": 5, "Sb 5s": 2, "Ge 4s": 1, "the rest": 2}, "shares_of_the_highest_filled_state_percent": {"O 2p": 99}, "shares_of_the_lowest_empty_state_percent": {"Fe 3d": 90, "Sb 5s": 3, "O 2p": 3, "Ge 4s": 2, "the rest": 2}}, "structure": {"cell": {"a": 4.569, "c": 9.025}, "sites": [["Fe", "2a", 0, 0, 0], ["Ge", "2a", 0, 0, 0.3323], ["Sb", "2a", 0, 0, 0.6668], ["O", "4c", 0.1918, 0.1918, 0.1741], ["O", "4c", 0.1893, 0.1893, 0.4936], ["O", "4c", 0.2037, 0.2037, 0.8306]], "relaxed_in": "r²SCAN+U (U = 2.5 eV on Fe)", "starting_structure": "a guess, made by putting other elements into another crystal's structure, and relaxing or resizing it with learned potentials"}, "ground_state": {"method": "r²SCAN+U", "program": "our DFT code", "energy_above_hull_meV_per_atom": 8, "magnetic_order": "antiferromagnetic"}, "run_times": {"this_property": ["Our DFT code, r²SCAN+U single point with density of states (36 atoms, 54 k-points, 432-point k-mesh for the density of states, spin-polarised): 5.6 min on 16 vCPUs (AMD EPYC)."]}}